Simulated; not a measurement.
{"formula": "CrPd5", "space_group": "P-62m", "property": "magnetocrystalline anisotropy and orbital moments", "method": {"name": "r²SCAN with spin–orbit coupling, in the projected form, by second variation, summed by tetrahedra", "program": "dft", "known_error": "On 20 ferromagnetic metals in our tests, given their measured structures and orders, it had the measured easy direction for 16 and the anisotropy constant within a factor of two for 10, but another order can reverse its sign. r²SCAN has no unique form for spins that can tilt. On 60 random magnets with small cells, in the DFT code but with smearing, older PAW data and coarser k-meshes, the spin–orbit part in its multicollinear form, which we trust less, differed from the projected form's by a median of 21%, and had the other sign for 6. In the projected form, second variation came within 10% of self-consistent runs for 56 of the 58 of those that had both."}, "notes": ["In the calculated order, spins are opposed in all of the Cr–Cr pairs at 4.55 Å and in none at 4.76 Å. The real crystal's pattern can be another.", "The anisotropy is for 0 K, and includes the dipolar energy. We haven't tested the orbital moments against measurements.", "An element's sites are numbered as they come in the structure.", "The remaining notes are on the crystal's structure and ground state.", "r²SCAN puts the magnetic metals Cr, Fe and Co too low in energy beside many of their compounds, so one that has been made can seem unstable, most of all where that element is among its competing phases.", "r²SCAN can give a metal moments that are too large, or that the real one lacks, and can choose the wrong order."], "caution": "Some of these results are doubtful; see the notes after them.", "values": {"anisotropy_constant_MJ_per_m3": -0.058, "anisotropy_energy_meV_per_magnetic_atom": -0.032, "easy_plane_at_right_angles_to": "c", "direction_is_clear_of_the_k_point_error": false, "orbital_moments_μB": {"spins along c": {"Cr": 0.038, "Pd1": 0.042}, "spins along a": {"Cr": 0.032, "Pd1": 0.028}}}, "structure": {"cell": {"a": 4.755, "c": 4.553}, "sites": [["Cr", "1a", 0, 0, 0], ["Pd", "2c", "1/3", "2/3", 0], ["Pd", "3g", 0.3332, 0, 0.5]], "relaxed_in": "r²SCAN", "starting_structure": "a calculated one from the Alexandria database"}, "ground_state": {"method": "r²SCAN", "program": "dft", "energy_above_hull_meV_per_atom": 37, "magnetic_order": "antiferromagnetic"}, "notes_on_the_results": {"notes": ["Spin–orbit coupling is added to the collinear state by second variation. In r²SCAN the spin moments within atomic spheres are Cr ±3.31, Pd1 ±0.12 μB.", "The spins come out lying in the plane at right angles to c. Along c they cost 0.0324 meV per magnetic atom more, so K = −0.058 MJ/m³, to within about 0.071 from the k-points and how they are summed. K is too near its error, so which direction is easier isn't settled.", "In meV per magnetic atom, the energy along a less that along c is made of +0.078 from spin–orbit coupling in second variation with smearing, −0.070 from removing the smearing and −0.040 from the dipolar fields between the atoms (without a sample's shape). Half the change in each element's spin–orbit energy is Cr −0.152, Pd +0.313. That splits what two elements cause together equally between them, and would add up to the first part if second order were exact. Here the shares add up to +0.160, which is far from it, so they are at best a rough guide to which element causes the anisotropy.", "Orbital moments are means over a site's atoms, projected on orthogonalised (Löwdin) atomic orbitals, in second variation, and positive where parallel to the atom's spin.", "The elements' parts add up to far more than the first part, as second order isn't enough, so second variation may be far off a self-consistent result.", "The dipolar part is summed over the spin density of the run without spin–orbit coupling. It leaves out each atom's field on itself, taking an atom to be all the points that lie nearest to it.", "In its projected form, r²SCAN sees the spin density only along the direction that is being tested, so a tilt of the spins away from that direction has no exchange field.", "By the DFT code's own check, second variation's spin–orbit part may be off even in sign, through terms of higher order in the coupling or too coarse a k-mesh.", "The finest k-mesh has 6,912 points. The directions' energies are summed on it by tetrahedra, which have no smearing but converge more slowly with the k-mesh. The density, the spin and orbital moments and the elements' shares have a Gaussian smearing of 0.1 eV. The PAW data and the cutoff, of 528 eV, are the defaults of the DFT code."]}, "run_times": {"this_property": ["r²SCAN single point (12 atoms, 256 k-points, spin-polarised): 31 s on 4 vCPUs (Intel Xeon).", "NumPy and SciPy, dipolar sum over the spin density: 6 s on 4 vCPUs (Intel Xeon).", "r²SCAN single point with force-theorem magnetic anisotropy, continued from the converged state, 2 runs (12 atoms, 256 k-points, spin-polarised): 5.8 min (2,048-point k-mesh for the non-self-consistent bands) and 15 min (6,912-point k-mesh for the non-self-consistent bands) on 4 vCPUs (Intel Xeon).", "Together these used 86 vCPU-minutes."]}}